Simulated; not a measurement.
{"formula": "HfTi4Fe5", "space_group": "P4/mmm", "property": "optical response and colour of a metal", "method": {"name": "r²SCAN", "program": "dft", "known_error": "In our tests on 21 metals, its reflectance near 633 nm missed the measured one by 4 percentage points in the median, but by 19 to 28 in copper, TiN and AuAl₂, and in an earlier test by 38 in VN."}, "notes": ["The spectrum is that of independent particles, without local fields or spin–orbit coupling. The free electrons' damping isn't calculated, but taken as 0.1 eV. The transitions between bands are smeared by 0.1 eV, and their lifetimes, which would smooth peaks and dips, are left out.", "A reflectance is a flat surface's at normal incidence, and the colour is that of its mirror reflection in daylight. They and ε are means over polarisations. The film is free-standing and has that mean ε, and the sunlight is AM1.5G. The sphere is far smaller than the wavelength, and a value for a range is a mean over photon energy.", "The lowest plasmon is taken as the first energy at which ε₁ rises through zero with an ε₂ under 2, or under 5 if that zero is sharp. The strongest peak of energy loss can lie far higher. Over 8 eV ε₁ often grazes zero, so the plasmon can be many eV wide, and another zero could have counted. Its energy hasn't been tested against measurement.", "The remaining notes are on the crystal's structure and ground state.", "r²SCAN puts the magnetic metals Cr, Fe and Co too low in energy beside many of their compounds, so one that has been made can seem unstable, most of all where that element is among its competing phases."], "values": {"unscreened_plasma_energy_of_free_electrons_eV": 3.38, "least_unscreened_plasma_energy_over_polarisations_eV": 3.25, "polarisation_of_plasmon_and_onset": "none, as they are those of the mean ε", "lowest_plasmon_eV": 10.39, "interband_onset_eV": null, "reflectance_percent": {"450 nm": 60, "550 nm": 58, "633 nm": 59, "650 nm": 58}, "permittivity_at_633_nm": {"ε1": 21, "ε2": 37}, "interband_ε2": {"0.5 eV": 21, "0.75 eV": 21, "1 eV": 19, "1.25 eV": 18, "1.5 eV": 21, "2 eV": 37, "3 eV": 32, "5 eV": 10}, "colour_CIELAB": {"L*": 81, "a*": 1, "b*": -1, "C*": 2}, "sunlight_absorbed_by_an_opaque_piece_percent": 45, "daylight_through_a_10_nm_film_percent": 12, "width_of_hyperbolic_range_eV": 0.0, "absorption_of_a_small_sphere_in_water_um2_per_um3": {"400 to 700 nm": 6.8, "700 to 1350 nm": 2.6}, "mean_interband_ε2_from_800_to_2500_nm": 20}, "structure": {"cell": {"a": 2.977, "c": 14.894}, "sites": [["Hf", "1a", 0, 0, 0], ["Ti", "2g", 0, 0, 0.2057], ["Ti", "2g", 0, 0, 0.402], ["Fe", "1d", 0.5, 0.5, 0.5], ["Fe", "2h", 0.5, 0.5, 0.1092], ["Fe", "2h", 0.5, 0.5, 0.3042]], "relaxed_in": "r²SCAN", "starting_structure": "a calculated one from the Alexandria database"}, "ground_state": {"method": "r²SCAN", "program": "dft", "energy_above_hull_meV_per_atom": 37, "magnetic_order": "none"}, "notes_on_the_results": {"notes": ["The free electrons' plasma energy is 3.38 eV (3.4 across c and 3.2 along c). The mean ε₁ first rises through zero at 0.59 eV, but with an ε₂ of 26 that is too damped to count as a plasmon. The lowest zero that is sharp, or has little loss, is the plasmon at 10.39 eV.", "Up to 8 eV, the mean ε₂ of the transitions between bands has local peaks of 37 at 2.0 eV, 26 at 4.2 eV and 4.6 at 7.4 eV. It is already over 1 at 0.3 eV, the lowest energy that is looked at, so no onset is given. A clear window, in which it stays under 1 just above the plasmon, is looked for only where the plasmon lies under 5 eV.", "Between 0.5 and 5 eV, a small sphere of it in water absorbs with its most prominent peak at 3.84 eV, where its cross-section for each volume is 24 μm² per μm³ and ε is −1.7 + 17i. By 5 eV that cross-section has risen further, to 39. The sphere's plasmon needs ε₁ near −3.5 and a small ε₂."]}, "run_times": {"this_property": ["r²SCAN single point with independent-particle optics (10 atoms, 400 k-points, 171 bands, k·p interpolation between the k-points): 2.3 min on 4 vCPUs (AMD EPYC)."]}}